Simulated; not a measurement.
{"formula": "Y6Rh5Zn", "space_group": "Immm", "property": "orbital make-up of the electronic states", "method": {"name": "r²SCAN, with Löwdin's projections of the states", "program": "our DFT code", "known_error": "In our tests on 61 crystals, our DFT code and VASP agreed within 0.05 eV on a centre and 1 point on a share nine times in ten, but another choice of orbitals often changes a share by 10 to 60% of itself, and typically moves a centre by 0.1 eV, or by 0.3 for an early metal's d and 0.7 for a metal's p."}, "notes": ["Our DFT code projects the states on free atoms' orbitals, made orthogonal by Löwdin's method, and our own script averages over energy, so counts and shares are approximate.", "A shell's centre is the mean energy of the middle 80% of its filled states, over all its element's atoms, and its marks are the means around their 10% and 90% points. Its count includes its share of the bonds, so a formally empty shell has one too.", "In our tests against measurement (in arXiv:1505.05245 and arXiv:2007.11150), r²SCAN put the d states of Zn and Cd 1.6 to 3.2 eV too high.", "Energies are from the Fermi level, and states are counted down to −12 eV, or −17 for Y 4d and Zn 3d. A shell may have gaps between its marks, so its centre is a mean and needn't be a level. Weight in a distant band can pull a mark far out, and the centre too.", "Densities of states are of both spins, and are converged to about 5%, except beside narrow peaks and in dips. Those at the Fermi level are averaged over about 0.1 eV, so beside a steep edge they take in its tail.", "The rest of the states lies in shells that aren't named, such as most elements' outer s, or in no orbital, as between the atoms. Most metals' empty p shells aren't projected on, so their neighbours' counts and shares take in part of that weight.", "The d shell of Y is wide enough to take in part of the neighbours' states, so its weight in the filled states and at the Fermi level can be too high."], "values": {"filled_shells": {"Y 4d": {"electrons_per_atom": 2.1, "centre_eV": -2.36, "lower_mark_eV": -3.8, "upper_mark_eV": -0.5}, "Rh 4d": {"electrons_per_atom": 8.4, "centre_eV": -2.41, "lower_mark_eV": -3.4, "upper_mark_eV": -1.4}, "Zn 3d": {"electrons_per_atom": 9.9, "centre_eV": -7.5, "lower_mark_eV": -7.5, "upper_mark_eV": -7.5}}, "states_at_the_fermi_level_per_eV_per_atom": 0.5, "mean_states_per_eV_per_atom_in_ranges_from_the_fermi_level": {"−1.5 to 0 eV": 0.5, "−0.3 to 0 eV": 0.53, "0 to 0.3 eV": 0.48, "0 to 1.5 eV": 0.64}, "shares_at_the_fermi_level_percent": {"Y 4d": 43, "Rh 4d": 32, "the rest": 25}, "states_at_the_fermi_level_per_eV_per_atom_of_its_element": {"Y 4d": 0.43, "Rh 4d": 0.38, "Zn 3d": 0.012}}, "structure": {"cell": {"a": 4.855, "b": 6.875, "c": 14.617}, "sites": [["Y", "4g", 0, 0.2434, 0], ["Y", "8l", 0, 0.2528, 0.331], ["Rh", "2b", 0, 0.5, 0.5], ["Rh", "4i", 0, 0, 0.1671], ["Rh", "4j", 0.5, 0, 0.3344], ["Zn", "2c", 0.5, 0.5, 0]], "relaxed_in": "r²SCAN", "starting_structure": "a calculated one from the Alexandria database"}, "ground_state": {"method": "r²SCAN", "program": "our DFT code", "energy_above_hull_meV_per_atom": 20, "magnetic_order": "none"}, "notes_on_the_results": {"notes": ["Within 1.5 eV of the Fermi level the density of states, per eV and atom and averaged over about 0.1 eV, is highest (0.90) at the upper end of that range. Within 1.5 eV of the Fermi level it is lowest (0.39) at −0.55 eV."]}, "run_times": {"this_property": ["Our DFT code, r²SCAN single point with density of states (12 atoms, 8×8×8 k-mesh, 14×14×14 k-mesh for the density of states): 72 s on 16 vCPUs (AMD EPYC)."]}}